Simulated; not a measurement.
{"formula": "Rb2CoH5", "space_group": "P4/mmm", "property": "effective masses", "method": {"name": "r²SCAN without spin–orbit coupling or phonons, as the bare bands' conductivity masses, averaged over each edge's carriers at 300 K", "program": "The DFT code and BoltzTraP2 26.3.1"}, "notes": ["A carrier's mass is the harmonic mean over directions.", "The distance to the next band is the least at one k-point, among the states within 0.1 eV of the edge.", "Values are capped at 50 mₑ. A heavier mass is only rough, and the interpolation's noise can make it far too light."], "caution": "Some of these results are doubtful; see the notes after them.", "structure": {"cell": {"a": 6.115, "c": 3.449}, "sites": [["Rb", "2e", 0, 0.5, 0.5], ["Co", "1a", 0, 0, 0], ["H", "1b", 0, 0, 0.5], ["H", "4j", 0.18, 0.18, 0]], "relaxed_in": "r²SCAN", "starting_structure": "a calculated one, made by putting other elements into a structure from the Materials Project or the Crystallography Open Database and relaxing it with the learned potential PET-OMat"}, "values": {"electron_mass_mₑ": 0.82, "electron_masses_by_direction_mₑ": {"in the ab plane": "over 50", "along c": 0.28}, "electron_density_of_states_mass_mₑ": 4.5, "effective_density_of_conduction_states_at_300_K_per_cm3": 2.4e+20, "conduction_bottom_at": "A", "distance_to_the_next_conduction_band_eV": 1.62, "hole_mass_mₑ": 23, "hole_masses_by_direction_mₑ": {"in the ab plane": 36, "along c": 13}, "hole_density_of_states_mass_mₑ": 24, "effective_density_of_valence_states_at_300_K_per_cm3": 3e+21, "valence_top_at": "Z", "distance_to_the_next_valence_band_eV": 0.0}, "ground_state": {"method": "r²SCAN", "program": "dft", "energy_above_hull_meV_per_atom": 65, "magnetic_order": "none"}, "notes_on_the_results": {"notes": ["Electrons, whose edge lies at A: 53 mₑ in the ab plane and 0.28 along c, with a harmonic mean of 0.82. Their density-of-states mass, with all bands and valleys, is 4.46 mₑ. At the edge's own wavevector, the next band lies 1.72 eV higher. Among the states within 0.1 eV of the edge, that vertical distance falls to about 1.62 eV.", "HSE06 puts the valence top at A, so the holes' masses may differ from these.", "With spin–orbit coupling the valence top is at M, so the holes' masses may differ from these.", "The gap of these bands, 0.92 eV, is well under HSE06's with spin–orbit coupling, 3.08, but HSE06 can overstate the gaps of such compounds, so either may be the nearer.", "The remaining notes are on the crystal's structure and ground state.", "At its size, the gap in r²SCAN is typically 20 to 40% too narrow, by our tests, and can be under half the real one."], "on_the_method": {"known_error": "We have no test on bands as narrow as its holes', whose masses depend strongly on the functional, and whose real carriers often hop as small polarons."}}, "run_times": {"this_property": ["r²SCAN single point with band energies, 3 runs (8 atoms, 225 k-points): from 7 s (bands at 54 k-points) to 14 s (bands at 177 k-points) on 4 vCPUs (Intel Xeon), summing to 33 s.", "r²SCAN single point with band energies, 3 runs (8 atoms, 225 k-points): from 8 s to 11 s (both of those: bands at 320 k-points) on 16 vCPUs (Intel Xeon), summing to 30 s.", "BoltzTraP2, band interpolation and Boltzmann transport (8 atoms, 4 bands, 508 irreducible k-points): 23 s on 4 vCPUs (AMD EPYC).", "Together these used 12 vCPU-minutes."]}}